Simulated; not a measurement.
{"formula": "Ba3Bi2", "space_group": "P-3m1", "property": "effective masses", "method": {"name": "r²SCAN+rVV10 without spin–orbit coupling or phonons, as the bare bands' conductivity masses, averaged over each edge's carriers at 300 K", "program": "The DFT code and BoltzTraP2 26.3.1", "known_error": "Without spin–orbit coupling, masses in compounds of Tl, Pb, Bi, Po or At can be far off, and in our tests on two lead chalcogenides were about four times the measured ones or more."}, "notes": ["A carrier's mass is the harmonic mean over directions.", "The distance to the next band is the least at one k-point, among the states within 0.1 eV of the edge.", "Spin–orbit coupling on its heavy atoms can change the masses markedly.", "The remaining notes are on the crystal's structure and ground state.", "The ground state's two gaps alone don't show whether spin–orbit coupling has inverted the bands.", "Without spin–orbit coupling, the gap in r²SCAN+rVV10 of a compound of Pb, Bi or Po can be far wider than the real one, as it is in PbTe and Bi₂Te₃.", "With spin–orbit coupling a gap in r²SCAN+rVV10 is usually too narrow, unless the bands are inverted, so it needn't be nearer the real one than the gap without."], "caution": "Some of these results are doubtful; see the notes after them.", "values": {"electron_mass_mₑ": 0.4, "electron_masses_by_direction_mₑ": {"in the ab plane": 0.43, "along c": 0.35}, "electron_density_of_states_mass_mₑ": 0.61, "effective_density_of_conduction_states_at_300_K_per_cm3": 1.2e+19, "conduction_bottom_at": "K", "distance_to_the_next_conduction_band_eV": 1.19, "hole_mass_mₑ": 0.3, "hole_masses_by_direction_mₑ": {"in the ab plane": 0.96, "along c": 0.13}, "hole_density_of_states_mass_mₑ": 0.41, "effective_density_of_valence_states_at_300_K_per_cm3": 6.7e+18, "valence_top_at": "Γ", "distance_to_the_next_valence_band_eV": 0.94}, "structure": {"cell": {"a": 5.972, "c": 7.439}, "sites": [["Ba", "1a", 0, 0, 0], ["Ba", "2d", "1/3", "2/3", 0.304], ["Bi", "2d", "1/3", "2/3", 0.7882]], "relaxed_in": "r²SCAN+rVV10", "starting_structure": "a calculated one from the Open Quantum Materials Database"}, "ground_state": {"method": "r²SCAN+rVV10", "program": "dft", "energy_above_hull_meV_per_atom": 21, "magnetic_order": "none"}, "notes_on_the_results": {"notes": ["Spin–orbit coupling may invert these bands, which would make these masses false.", "The remaining notes are on the crystal's structure and ground state.", "The crystal lies 21 meV per atom above another structure of this formula, one built by analogy with a form of Ba₃P₂, in space group I-42d."]}, "run_times": {"this_property": ["r²SCAN+rVV10 single point with band energies (5 atoms, 135 k-points, bands at 38 k-points): 11 s on 4 vCPUs (AMD EPYC).", "r²SCAN+rVV10 single point with band energies, 5 runs (5 atoms, 135 k-points): from 7 s (bands at 120 k-points) to 9 s (bands at 320 k-points) on 16 vCPUs (AMD EPYC), summing to 41 s.", "BoltzTraP2, band interpolation and Boltzmann transport (5 atoms, 2 bands, 505 irreducible k-points): 16 s on 4 vCPUs (AMD EPYC).", "Together these used 13 vCPU-minutes."]}}